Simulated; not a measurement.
{"material": "amorphous MgO on InSb", "family": "amorphous insulators on silicon, germanium and other cubic channels", "design": {"channel": "InSb", "host": "Mg", "guest": null, "share": 0.1, "nitrogen": 0}, "what": "one periodic stack of amorphous MgO and InSb(001), with two interfaces", "formula": "In48Mg115O127Sb40", "method": "A stack is periodic, with two abrupt interfaces on InSb(001), and has no native oxide, interlayer, hydrogen or fixed charge. Both of the channel's faces end in In. The insulator has just enough extra anions to take the electrons of the faces' cut bonds. The insulator was melted and quenched between the faces by the learned potential PET-MAD, with every mass set to 25 u, under restraints that keep the channel whole, its back bonds free of anions, the anions apart and the film unpolarised. Then r²SCAN relaxed it for up to about eight steps at one k-point, with the channel's inner planes held, and lined up the two sides by the potentials at their atoms. The insulator's edges are medians over 6 cells of the glass alone, which PET-MAD quenched and r²SCAN relaxed. They are from PBE0 with 1/ε∞ of exact exchange, in one snapshot of PET-MAD's zero-point and 300 K vibrations. The channel's edges are HSE06's at r²SCAN's lattice, with the valence edge raised as spin–orbit coupling raises r²SCAN's. The code is our DFT code, but for the channel's lattice and spin–orbit shift and the glass's ε∞, which are VASP's.", "check_against_measurements": {"summary": "This method failed its check, against internal photoemission from one group on 12 channels and photoemission from seven groups on silicon. Between channels, a change in the insulator's conduction edge over the channel's valence edge was 0.68 eV off (root mean square), where 0.5 was allowed and predicting no change gives 0.70. A change of insulator was 0.69 eV off for electrons, against 0.64, and 0.87 for holes, against 0.92. Without silica, both were about twice as far off as predicting no change. Against internal photoemission, the conduction edges of insulators other than silica lay 0.5 eV too low on silicon, on average, and 0.5 eV too high on germanium. Barriers for holes were 0.7 eV too high on average, and Al₂O₃'s and HfO₂'s on silicon 0.9 to 2.3 eV too high. Nine of the alloy channels weren't compared, SiGe among them. The channel's gap, which the barrier for electrons subtracts, is unchecked, as are the density, the permittivity and the bonds.", "properties": {}}, "caveats": ["The potential feels no long-range field, and it sets where the ions near the interface end up, and so the interface's dipole. Melting eight pairs again in r²SCAN moved their mean barriers by up to 0.7 eV, and the standard errors leave that out.", "A stack has a gap if r²SCAN gives it over 0.3 eV at its one k-point. The others are averaged in, and the mean is unsound if they are the majority.", "By our own rule, a cell is partly crystallised if its cations' strongest Bragg peak is over half a perfect crystal's. Glassy ones have 0.15 to 0.4 of it, and some lie between.", "The hybrid's gaps of these glasses can miss those of real films by about 2 eV either way. Silica's is 9.9 eV against a measured 8.9 (Afanas'ev and Stesmans, 2000)."], "caution": "Some of these results are doubtful; see the notes after them.", "this_stack": {"electron_barrier_ev": 2.353, "hole_barrier_ev": 3.291, "r2scan_gap_at_one_k_point_ev": 1.08}, "mean_of_all_stacks": {"electron_barrier_ev": 2.729, "hole_barrier_ev": 2.915, "percent_with_a_gap": 90.0}, "partly_crystallised": false, "strongest_bragg_peak_of_the_cations": 0.207, "mean_atom_of_the_channel_faces": {"bonds_to_insulator_anions": 2.312, "bonds_to_insulator_cations": 1.188, "bonds_along_the_face": 0.0, "share_with_under_four_bonds": 0.0}, "largest_force_left_ev_angstrom": 0.112, "quench_ps": 14.7, "structure_from_learned_potential": {"lattice_angstrom": [[13.113, 0.0, 0.0], [0.0, 13.113, 0.0], [0.0, 0.0, 34.523]], "sites_fractional": [["In", 0.9995, 0.0472, 0.4779], ["In", 0.2569, 0.2919, 0.4736], ["In", 0.9885, 0.5097, 0.4651], ["In", 0.2385, 0.7867, 0.4771], ["In", 0.4437, 0.9954, 0.4691], ["In", 0.7485, 0.3298, 0.4803], ["In", 0.5032, 0.4524, 0.4855], ["In", 0.7471, 0.7558, 0.4869], ["Sb", 0.1252, 0.3909, 0.4221], ["Sb", 0.3478, 0.1405, 0.4249], ["Sb", 0.1046, 0.8959, 0.4298], ["Sb", 0.3751, 0.6417, 0.4355], ["Sb", 0.6124, 0.3814, 0.4213], ["Sb", 0.8593, 0.1544, 0.4318], ["Sb", 0.6137, 0.8802, 0.432], ["Sb", 0.8618, 0.6493, 0.4278], ["In", 0.9975, 0.2478, 0.3803], ["In", 0.2409, 0.9951, 0.3787], ["In", 0.0005, 0.7562, 0.3797], ["In", 0.2613, 0.5147, 0.3804], ["In", 0.4938, 0.2429, 0.3781], ["In", 0.7515, 0.0049, 0.3843], ["In", 0.5006, 0.7539, 0.3815], ["In", 0.7536, 0.508, 0.3795], ["Sb", 0.125, 0.125, 0.3324], ["Sb", 0.375, 0.375, 0.3324], ["Sb", 0.125, 0.625, 0.3324], ["Sb", 0.375, 0.875, 0.3324], ["Sb", 0.625, 0.125, 0.3324], ["Sb", 0.875, 0.375, 0.3324], ["Sb", 0.625, 0.625, 0.3324], ["Sb", 0.875, 0.875, 0.3324], ["In", 0.0, 0.0, 0.2849], ["In", 0.25, 0.25, 0.2849], ["In", 0.0, 0.5, 0.2849], ["In", 0.25, 0.75, 0.2849], ["In", 0.5, 0.0, 0.2849], ["In", 0.75, 0.25, 0.2849], ["In", 0.5, 0.5, 0.2849], ["In", 0.75, 0.75, 0.2849], ["Sb", 0.125, 0.375, 0.2374], ["Sb", 0.375, 0.125, 0.2374], ["Sb", 0.125, 0.875, 0.2374], ["Sb", 0.375, 0.625, 0.2374], ["Sb", 0.625, 0.375, 0.2374], ["Sb", 0.875, 0.125, 0.2374], ["Sb", 0.625, 0.875, 0.2374], ["Sb", 0.875, 0.625, 0.2374], ["In", 0.0, 0.25, 0.1899], ["In", 0.25, 0.0, 0.1899], ["In", 0.0, 0.75, 0.1899], ["In", 0.25, 0.5, 0.1899], ["In", 0.5, 0.25, 0.1899], ["In", 0.75, 0.0, 0.1899], ["In", 0.5, 0.75, 0.1899], ["In", 0.75, 0.5, 0.1899], ["Sb", 0.125, 0.125, 0.1424], ["Sb", 0.375, 0.375, 0.1424], ["Sb", 0.125, 0.625, 0.1424], ["Sb", 0.375, 0.875, 0.1424], ["Sb", 0.625, 0.125, 0.1424], ["Sb", 0.875, 0.375, 0.1424], ["Sb", 0.625, 0.625, 0.1424], ["Sb", 0.875, 0.875, 0.1424], ["In", 0.0, 0.0024, 0.0969], ["In", 0.2492, 0.2505, 0.0932], ["In", 0.0046, 0.497, 0.0935], ["In", 0.2576, 0.7414, 0.0959], ["In", 0.5165, 0.9849, 0.0942], ["In", 0.742, 0.2576, 0.0937], ["In", 0.5002, 0.4985, 0.0958], ["In", 0.7508, 0.7511, 0.0933], ["Sb", 0.1317, 0.3787, 0.0434], ["Sb", 0.3981, 0.1296, 0.0488], ["Sb", 0.1555, 0.8986, 0.0572], ["Sb", 0.3715, 0.6113, 0.0456], ["Sb", 0.6322, 0.3964, 0.0441], ["Sb", 0.8804, 0.1276, 0.048], ["Sb", 0.6483, 0.8821, 0.0415], ["Sb", 0.903, 0.6466, 0.0458], ["In", 0.0152, 0.2357, 0.999], ["In", 0.3104, 0.977, 0.0046], ["In", 0.0396, 0.7958, 0.0042], ["In", 0.2605, 0.4932, 0.9885], ["In", 0.4898, 0.2762, 0.0004], ["In", 0.8319, 0.0026, 0.9862], ["In", 0.5074, 0.7445, 0.0083], ["In", 0.7628, 0.543, 0.9994], ["O", 0.518, 0.1679, 0.857], ["Mg", 0.2111, 0.7842, 0.5684], ["Mg", 0.1184, 0.4616, 0.5567], ["Mg", 0.6424, 0.3557, 0.9117], ["Mg", 0.5802, 0.3095, 0.7233], ["O", 0.1546, 0.7273, 0.9737], ["O", 0.047, 0.4309, 0.7381], ["O", 0.3756, 0.6932, 0.7065], ["Mg", 0.1118, 0.1937, 0.9017], ["O", 0.3496, 0.1821, 0.6573], ["O", 0.5554, 0.8348, 0.6544], ["Mg", 0.9091, 0.8509, 0.9298], ["O", 0.7899, 0.0972, 0.9403], ["O", 0.3438, 0.526, 0.937], ["Mg", 0.47, 0.7658, 0.6056], ["Mg", 0.4639, 0.4488, 0.8586], ["Mg", 0.406, 0.0723, 0.7522], ["O", 0.7189, 0.991, 0.7402], ["O", 0.9693, 0.5596, 0.6725], ["Mg", 0.0212, 0.0422, 0.7052], ["Mg", 0.6741, 0.5236, 0.7006], ["O", 0.9428, 0.8933, 0.8789], ["O", 0.1014, 0.0736, 0.7953], ["Mg", 0.0385, 0.1328, 0.6335], ["O", 0.2047, 0.5729, 0.7658], ["O", 0.7038, 0.9912, 0.857], ["O", 0.4059, 0.3284, 0.5025], ["Mg", 0.5994, 0.5571, 0.552], ["Mg", 0.3438, 0.7445, 0.7576], ["Mg", 0.8648, 0.2049, 0.9169], ["O", 0.1507, 0.7291, 0.5221], ["O", 0.3714, 0.7579, 0.5527], ["Mg", 0.7193, 0.5198, 0.7729], ["O", 0.1171, 0.153, 0.9638], ["O", 0.9205, 0.1014, 0.6681], ["Mg", 0.6883, 0.354, 0.5637], ["Mg", 0.282, 0.315, 0.8368], ["O", 0.0548, 0.7991, 0.8115], ["O", 0.9631, 0.3194, 0.6552], ["O", 0.3493, 0.3447, 0.9792], ["O", 0.8824, 0.4061, 0.4831], ["Mg", 0.8222, 0.9041, 0.5538], ["Mg", 0.5158, 0.7245, 0.698], ["Mg", 0.0101, 0.6829, 0.5355], ["Mg", 0.3958, 0.1126, 0.6056], ["Mg", 0.6087, 0.8716, 0.8618], ["Mg", 0.6098, 0.0968, 0.7469], ["Mg", 0.9395, 0.5384, 0.6141], ["Mg", 0.7886, 0.0786, 0.7001], ["Mg", 0.277, 0.0165, 0.9053], ["O", 0.219, 0.3641, 0.6622], ["O", 0.3775, 0.8946, 0.7643], ["Mg", 0.709, 0.2896, 0.6665], ["Mg", 0.2534, 0.5008, 0.6324], ["Mg", 0.841, 0.8684, 0.65], ["Mg", 0.6383, 0.9358, 0.6173], ["Mg", 0.4061, 0.9187, 0.5509], ["Mg", 0.2745, 0.2711, 0.6213], ["O", 0.8659, 0.751, 0.5325], ["O", 0.96, 0.4901, 0.9006], ["O", 0.9431, 0.1405, 0.5868], ["O", 0.7621, 0.7855, 0.6889], ["Mg", 0.0886, 0.5275, 0.8593], ["Mg", 0.8464, 0.9462, 0.7639], ["Mg", 0.0761, 0.5675, 0.7167], ["Mg", 0.6753, 0.7154, 0.6415], ["Mg", 0.7025, 0.9962, 0.9151], ["O", 0.3187, 0.9909, 0.8511], ["O", 0.7258, 0.449, 0.9521], ["Mg", 0.3243, 0.3717, 0.549], ["O", 0.7279, 0.787, 0.8761], ["Mg", 0.6758, 0.4953, 0.846], ["Mg", 0.9091, 0.4106, 0.5385], ["O", 0.8623, 0.3353, 0.73], ["O", 0.5466, 0.295, 0.6655], ["O", 0.1918, 0.8043, 0.7339], ["O", 0.5907, 0.8002, 0.7378], ["Mg", 0.3554, 0.8687, 0.8212], ["O", 0.8904, 0.1221, 0.7411], ["Mg", 0.444, 0.2175, 0.9025], ["O", 0.7938, 0.4419, 0.8113], ["Mg", 0.89, 0.5067, 0.8478], ["O", 0.1309, 0.0431, 0.8901], ["O", 0.6137, 0.4436, 0.7442], ["Mg", 0.6814, 0.7858, 0.9339], ["Mg", 0.7904, 0.2303, 0.7585], ["Mg", 0.3524, 0.6051, 0.5684], ["Mg", 0.2519, 0.4387, 0.9029], ["Mg", 0.1456, 0.3365, 0.713], ["Mg", 0.8991, 0.4308, 0.6891], ["Mg", 0.1906, 0.1623, 0.7627], ["Mg", 0.9478, 0.2303, 0.7022], ["Mg", 0.8458, 0.4082, 0.9238], ["Mg", 0.0836, 0.3579, 0.6267], ["O", 0.8333, 0.4375, 0.5874], ["Mg", 0.8297, 0.1313, 0.5453], ["O", 0.0128, 0.5336, 0.5249], ["O", 0.4903, 0.0624, 0.5235], ["O", 0.2142, 0.3162, 0.7643], ["O", 0.0137, 0.345, 0.5704], ["Mg", 0.4608, 0.9493, 0.6648], ["O", 0.7523, 0.4295, 0.67], ["O", 0.7746, 0.6032, 0.732], ["Mg", 0.479, 0.482, 0.763], ["Mg", 0.6574, 0.9009, 0.6998], ["Mg", 0.8887, 0.2912, 0.6044], ["Mg", 0.7327, 0.4989, 0.622], ["Mg", 0.863, 0.6286, 0.9136], ["O", 0.6463, 0.6097, 0.8119], ["Mg", 0.8726, 0.671, 0.686], ["Mg", 0.6578, 0.5716, 0.9269], ["Mg", 0.9897, 0.0293, 0.8662], ["Mg", 0.2867, 0.7286, 0.663], ["O", 0.4239, 0.6128, 0.7757], ["O", 0.5264, 0.0654, 0.6291], ["Mg", 0.8215, 0.8987, 0.8445], ["O", 0.1439, 0.217, 0.6098], ["Mg", 0.2697, 0.7983, 0.9554], ["Mg", 0.4374, 0.4096, 0.9363], ["Mg", 0.0153, 0.7574, 0.8653], ["O", 0.3155, 0.9259, 0.5033], ["O", 0.6896, 0.2003, 0.7138], ["O", 0.7798, 0.308, 0.8911], ["Mg", 0.0065, 0.0093, 0.5644], ["O", 0.985, 0.9261, 0.7379], ["Mg", 0.2202, 0.9357, 0.6268], ["Mg", 0.5062, 0.6717, 0.8178], ["Mg", 0.9371, 0.7241, 0.789], ["O", 0.4311, 0.3806, 0.8051], ["Mg", 0.2146, 0.0031, 0.5408], ["Mg", 0.5011, 0.5574, 0.6302], ["O", 0.9839, 0.9278, 0.9706], ["O", 0.3734, 0.3503, 0.8858], ["Mg", 0.6318, 0.0942, 0.8303], ["O", 0.5324, 0.2883, 0.9414], ["Mg", 0.9295, 0.391, 0.7757], ["O", 0.9928, 0.6859, 0.5931], ["Mg", 0.0158, 0.2855, 0.8419], ["Mg", 0.1473, 0.7182, 0.7785], ["Mg", 0.615, 0.9885, 0.5384], ["Mg", 0.6405, 0.779, 0.5596], ["Mg", 0.5438, 0.2795, 0.8184], ["O", 0.2805, 0.7371, 0.8133], ["Mg", 0.0506, 0.4054, 0.9367], ["Mg", 0.3091, 0.5727, 0.8101], ["Mg", 0.6384, 0.149, 0.6033], ["O", 0.1263, 0.9163, 0.575], ["O", 0.2703, 0.0664, 0.7292], ["O", 0.1771, 0.7718, 0.6246], ["O", 0.5384, 0.8866, 0.574], ["O", 0.7763, 0.8917, 0.9494], ["O", 0.5813, 0.6687, 0.5934], ["Mg", 0.2212, 0.1234, 0.6815], ["O", 0.2224, 0.4662, 0.8425], ["O", 0.4023, 0.4361, 0.6315], ["Mg", 0.0989, 0.009, 0.9485], ["O", 0.3161, 0.9995, 0.5847], ["O", 0.5887, 0.6133, 0.6717], ["Mg", 0.492, 0.1549, 0.6793], ["O", 0.6212, 0.6822, 0.5153], ["Mg", 0.4199, 0.0848, 0.8309], ["O", 0.5405, 0.4983, 0.9085], ["Mg", 0.2028, 0.0948, 0.8369], ["Mg", 0.0957, 0.2271, 0.5549], ["Mg", 0.7272, 0.7428, 0.7447], ["O", 0.6052, 0.4581, 0.598], ["Mg", 0.4393, 0.6225, 0.9139], ["O", 0.7012, 0.8801, 0.5214], ["Mg", 0.2534, 0.2383, 0.9556], ["O", 0.9165, 0.9278, 0.6017], ["O", 0.4732, 0.2146, 0.7386], ["O", 0.3238, 0.1683, 0.8011], ["Mg", 0.7673, 0.3004, 0.8345], ["O", 0.4547, 0.5519, 0.5309], ["O", 0.1939, 0.3209, 0.5272], ["O", 0.1354, 0.6597, 0.878], ["O", 0.9388, 0.3122, 0.9524], ["O", 0.0924, 0.5041, 0.6123], ["O", 0.3514, 0.7595, 0.9102], ["Mg", 0.3856, 0.3541, 0.6774], ["O", 0.9715, 0.7879, 0.6647], ["O", 0.6048, 0.3739, 0.8537], ["O", 0.7938, 0.2721, 0.5352], ["O", 0.1426, 0.513, 0.9475], ["O", 0.9001, 0.0088, 0.5234], ["O", 0.761, 0.2159, 0.6228], ["O", 0.5459, 0.7048, 0.9464], ["O", 0.3821, 0.427, 0.7251], ["O", 0.0155, 0.436, 0.8225], ["O", 0.6438, 0.4342, 0.5171], ["O", 0.9128, 0.9961, 0.8133], ["Mg", 0.2763, 0.6981, 0.8685], ["O", 0.7623, 0.5591, 0.8818], ["O", 0.5054, 0.8224, 0.8255], ["Mg", 0.4654, 0.835, 0.9326], ["Mg", 0.5079, 0.3429, 0.6102], ["O", 0.3776, 0.6522, 0.6225], ["O", 0.5266, 0.0401, 0.792], ["O", 0.3252, 0.8934, 0.6655], ["O", 0.376, 0.251, 0.5798], ["O", 0.8063, 0.8031, 0.7908], ["O", 0.3965, 0.8484, 0.984], ["O", 0.7196, 0.045, 0.5744], ["O", 0.2332, 0.9444, 0.9526], ["Mg", 0.8353, 0.0698, 0.6214], ["O", 0.971, 0.1767, 0.8798], ["Mg", 0.0885, 0.6427, 0.6394], ["Mg", 0.0957, 0.6465, 0.9333], ["Mg", 0.4709, 0.6929, 0.5113], ["O", 0.6773, 0.2131, 0.7987], ["O", 0.5789, 0.2526, 0.5715], ["O", 0.9009, 0.2576, 0.8055], ["Mg", 0.0469, 0.9337, 0.7899], ["Mg", 0.4727, 0.2144, 0.5351], ["O", 0.7398, 0.9866, 0.657], ["Mg", 0.8479, 0.7176, 0.5883], ["Mg", 0.3054, 0.5626, 0.72], ["Mg", 0.048, 0.8069, 0.7135], ["Mg", 0.1424, 0.4407, 0.785], ["O", 0.8018, 0.6273, 0.6295], ["Mg", 0.0331, 0.8311, 0.6141], ["O", 0.0114, 0.6834, 0.7433], ["O", 0.1988, 0.5945, 0.6777], ["O", 0.9703, 0.7198, 0.9237], ["O", 0.5112, 0.0242, 0.7098], ["O", 0.3329, 0.1418, 0.9247], ["Mg", 0.9565, 0.1244, 0.7907], ["O", 0.1572, 0.2371, 0.8478], ["O", 0.7401, 0.8188, 0.6018], ["Mg", 0.3633, 0.3022, 0.7624], ["O", 0.0982, 0.189, 0.7111], ["O", 0.9127, 0.6528, 0.8389], ["O", 0.1259, 0.0227, 0.6586], ["Mg", 0.7616, 0.6879, 0.8381], ["O", 0.4085, 0.5973, 0.8561], ["O", 0.5797, 0.9073, 0.9155], ["O", 0.1659, 0.3237, 0.9215], ["Mg", 0.5267, 0.8934, 0.7736], ["O", 0.756, 0.6579, 0.9543], ["Mg", 0.2778, 0.9185, 0.7204], ["O", 0.2624, 0.4904, 0.5719], ["O", 0.1014, 0.0925, 0.5249]]}, "structure_after_r2scan": {"lattice_angstrom": [[13.113, 0.0, 0.0], [0.0, 13.113, 0.0], [0.0, 0.0, 34.523]], "sites_fractional": [["In", 0.0009, 0.0269, 0.4778], ["In", 0.2602, 0.2736, 0.4738], ["In", 0.9893, 0.4934, 0.4653], ["In", 0.2422, 0.7696, 0.4771], ["In", 0.4452, 0.9812, 0.469], ["In", 0.7519, 0.3097, 0.479], ["In", 0.5088, 0.4292, 0.4869], ["In", 0.7524, 0.7361, 0.4871], ["Sb", 0.1316, 0.3823, 0.423], ["Sb", 0.3529, 0.1288, 0.4245], ["Sb", 0.1092, 0.8837, 0.4299], ["Sb", 0.3774, 0.6341, 0.4346], ["Sb", 0.6146, 0.3735, 0.4209], ["Sb", 0.8635, 0.1423, 0.4321], ["Sb", 0.6147, 0.8702, 0.4327], ["Sb", 0.867, 0.6377, 0.4277], ["In", 0.9973, 0.2468, 0.381], ["In", 0.2378, 0.9913, 0.3785], ["In", 0.999, 0.753, 0.3795], ["In", 0.2601, 0.5123, 0.3806], ["In", 0.4924, 0.2409, 0.3777], ["In", 0.7468, 0.0, 0.3846], ["In", 0.4977, 0.7514, 0.3813], ["In", 0.7511, 0.5045, 0.3795], ["Sb", 0.125, 0.125, 0.3324], ["Sb", 0.375, 0.375, 0.3324], ["Sb", 0.125, 0.625, 0.3324], ["Sb", 0.375, 0.875, 0.3324], ["Sb", 0.625, 0.125, 0.3324], ["Sb", 0.875, 0.375, 0.3324], ["Sb", 0.625, 0.625, 0.3324], ["Sb", 0.875, 0.875, 0.3324], ["In", 0.0, 0.0, 0.2849], ["In", 0.25, 0.25, 0.2849], ["In", 0.0, 0.5, 0.2849], ["In", 0.25, 0.75, 0.2849], ["In", 0.5, 0.0, 0.2849], ["In", 0.75, 0.25, 0.2849], ["In", 0.5, 0.5, 0.2849], ["In", 0.75, 0.75, 0.2849], ["Sb", 0.125, 0.375, 0.2374], ["Sb", 0.375, 0.125, 0.2374], ["Sb", 0.125, 0.875, 0.2374], ["Sb", 0.375, 0.625, 0.2374], ["Sb", 0.625, 0.375, 0.2374], ["Sb", 0.875, 0.125, 0.2374], ["Sb", 0.625, 0.875, 0.2374], ["Sb", 0.875, 0.625, 0.2374], ["In", 0.0, 0.25, 0.1899], ["In", 0.25, 0.0, 0.1899], ["In", 0.0, 0.75, 0.1899], ["In", 0.25, 0.5, 0.1899], ["In", 0.5, 0.25, 0.1899], ["In", 0.75, 0.0, 0.1899], ["In", 0.5, 0.75, 0.1899], ["In", 0.75, 0.5, 0.1899], ["Sb", 0.125, 0.125, 0.1424], ["Sb", 0.375, 0.375, 0.1424], ["Sb", 0.125, 0.625, 0.1424], ["Sb", 0.375, 0.875, 0.1424], ["Sb", 0.625, 0.125, 0.1424], ["Sb", 0.875, 0.375, 0.1424], ["Sb", 0.625, 0.625, 0.1424], ["Sb", 0.875, 0.875, 0.1424], ["In", 0.001, 0.001, 0.0971], ["In", 0.2522, 0.246, 0.0939], ["In", 0.0065, 0.4943, 0.0933], ["In", 0.259, 0.7385, 0.0955], ["In", 0.5183, 0.9822, 0.0946], ["In", 0.7465, 0.2522, 0.0934], ["In", 0.4998, 0.498, 0.0949], ["In", 0.7539, 0.7466, 0.0927], ["Sb", 0.1286, 0.3654, 0.0449], ["Sb", 0.3947, 0.1192, 0.0493], ["Sb", 0.1543, 0.8948, 0.0569], ["Sb", 0.3598, 0.599, 0.0447], ["Sb", 0.6312, 0.388, 0.045], ["Sb", 0.8755, 0.1149, 0.047], ["Sb", 0.6443, 0.8733, 0.0409], ["Sb", 0.8993, 0.6362, 0.0446], ["In", 0.0132, 0.2225, 0.9997], ["In", 0.3062, 0.9713, 0.0024], ["In", 0.0364, 0.7832, 0.0066], ["In", 0.2445, 0.4711, 0.9861], ["In", 0.4903, 0.2648, 0.0023], ["In", 0.8243, 0.9784, 0.9875], ["In", 0.4956, 0.7358, 0.0104], ["In", 0.7646, 0.5207, 0.9983], ["O", 0.5216, 0.1428, 0.8585], ["Mg", 0.2106, 0.7614, 0.5676], ["Mg", 0.1208, 0.4398, 0.5556], ["Mg", 0.6454, 0.3196, 0.9139], ["Mg", 0.58, 0.2872, 0.7229], ["O", 0.1418, 0.7186, 0.9712], ["O", 0.0527, 0.4053, 0.7325], ["O", 0.3783, 0.6722, 0.7064], ["Mg", 0.1154, 0.1772, 0.9033], ["O", 0.3513, 0.1463, 0.6558], ["O", 0.5575, 0.8127, 0.6533], ["Mg", 0.9104, 0.8325, 0.9303], ["O", 0.7877, 0.0721, 0.9409], ["O", 0.3247, 0.5015, 0.9343], ["Mg", 0.4753, 0.7455, 0.6052], ["Mg", 0.4674, 0.4298, 0.8603], ["Mg", 0.413, 0.0427, 0.7507], ["O", 0.7224, 0.9709, 0.7393], ["O", 0.9735, 0.5393, 0.6713], ["Mg", 0.0271, 0.0169, 0.7039], ["Mg", 0.6795, 0.5034, 0.7006], ["O", 0.9418, 0.8754, 0.879], ["O", 0.1089, 0.0526, 0.7954], ["Mg", 0.0408, 0.1128, 0.6338], ["O", 0.2097, 0.5521, 0.7638], ["O", 0.7054, 0.9589, 0.8567], ["O", 0.409, 0.3086, 0.5036], ["Mg", 0.6068, 0.5366, 0.5514], ["Mg", 0.3454, 0.72, 0.7582], ["Mg", 0.8656, 0.1831, 0.9199], ["O", 0.1501, 0.7115, 0.5205], ["O", 0.3727, 0.7356, 0.5496], ["Mg", 0.7213, 0.4966, 0.7732], ["O", 0.1171, 0.1366, 0.966], ["O", 0.9232, 0.0781, 0.6686], ["Mg", 0.6939, 0.3328, 0.5632], ["Mg", 0.2862, 0.2897, 0.8324], ["O", 0.0525, 0.7763, 0.8117], ["O", 0.9694, 0.2933, 0.6547], ["O", 0.349, 0.3285, 0.9814], ["O", 0.8827, 0.3906, 0.4825], ["Mg", 0.8232, 0.8843, 0.5542], ["Mg", 0.5191, 0.7021, 0.6979], ["Mg", 0.0112, 0.6626, 0.5352], ["Mg", 0.4011, 0.0852, 0.6043], ["Mg", 0.6109, 0.8408, 0.8638], ["Mg", 0.6123, 0.0744, 0.7464], ["Mg", 0.9425, 0.5174, 0.6134], ["Mg", 0.7897, 0.0594, 0.6993], ["Mg", 0.2757, 0.9972, 0.9055], ["O", 0.228, 0.3388, 0.6606], ["O", 0.3815, 0.8702, 0.7653], ["Mg", 0.714, 0.27, 0.6671], ["Mg", 0.2569, 0.477, 0.6308], ["Mg", 0.8435, 0.8494, 0.6501], ["Mg", 0.6403, 0.9156, 0.6167], ["Mg", 0.4074, 0.8927, 0.5495], ["Mg", 0.2769, 0.2386, 0.6218], ["O", 0.868, 0.7297, 0.5326], ["O", 0.9816, 0.4156, 0.8865], ["O", 0.9449, 0.1185, 0.5867], ["O", 0.7635, 0.7647, 0.6871], ["Mg", 0.0953, 0.4982, 0.8558], ["Mg", 0.8548, 0.9435, 0.7621], ["Mg", 0.0808, 0.5463, 0.7153], ["Mg", 0.6785, 0.6954, 0.6409], ["Mg", 0.7034, 0.9697, 0.9153], ["O", 0.3224, 0.9697, 0.8521], ["O", 0.7274, 0.4154, 0.9541], ["Mg", 0.3256, 0.348, 0.5502], ["O", 0.7188, 0.7395, 0.8794], ["Mg", 0.6874, 0.4693, 0.8471], ["Mg", 0.911, 0.3883, 0.5378], ["O", 0.8669, 0.3108, 0.7295], ["O", 0.5469, 0.2732, 0.6651], ["O", 0.1926, 0.7829, 0.7353], ["O", 0.5939, 0.7793, 0.7374], ["Mg", 0.357, 0.8446, 0.8226], ["O", 0.8924, 0.0995, 0.7429], ["Mg", 0.4434, 0.1935, 0.9036], ["O", 0.7961, 0.4174, 0.8112], ["Mg", 0.8966, 0.4883, 0.8447], ["O", 0.1326, 0.0266, 0.8903], ["O", 0.6176, 0.4209, 0.7436], ["Mg", 0.6674, 0.7614, 0.9388], ["Mg", 0.7924, 0.2093, 0.7588], ["Mg", 0.3574, 0.5841, 0.5672], ["Mg", 0.257, 0.4055, 0.897], ["Mg", 0.1524, 0.3098, 0.7105], ["Mg", 0.91, 0.4071, 0.689], ["Mg", 0.1981, 0.1382, 0.7622], ["Mg", 0.9524, 0.2058, 0.7026], ["Mg", 0.8451, 0.3909, 0.9185], ["Mg", 0.0876, 0.3343, 0.6252], ["O", 0.8355, 0.4145, 0.587], ["Mg", 0.8326, 0.1099, 0.545], ["O", 0.0143, 0.5135, 0.5248], ["O", 0.494, 0.0445, 0.523], ["O", 0.2211, 0.2931, 0.7623], ["O", 0.0157, 0.323, 0.5694], ["Mg", 0.4621, 0.9261, 0.6639], ["O", 0.7592, 0.4095, 0.6702], ["O", 0.7764, 0.5848, 0.7333], ["Mg", 0.4836, 0.4598, 0.7634], ["Mg", 0.6564, 0.8832, 0.6991], ["Mg", 0.8925, 0.269, 0.6041], ["Mg", 0.7369, 0.4773, 0.622], ["Mg", 0.8252, 0.6437, 0.9042], ["O", 0.6471, 0.5826, 0.8137], ["Mg", 0.8759, 0.6501, 0.6842], ["Mg", 0.6602, 0.5315, 0.9275], ["Mg", 0.9923, 0.013, 0.8669], ["Mg", 0.2916, 0.7055, 0.6618], ["O", 0.4278, 0.5904, 0.7764], ["O", 0.5317, 0.0416, 0.628], ["Mg", 0.8305, 0.8861, 0.841], ["O", 0.1454, 0.1937, 0.6084], ["Mg", 0.2625, 0.7841, 0.956], ["Mg", 0.4314, 0.3886, 0.9371], ["Mg", 0.0103, 0.7328, 0.8649], ["O", 0.3182, 0.909, 0.5019], ["O", 0.6922, 0.1803, 0.7142], ["O", 0.7778, 0.2766, 0.8916], ["Mg", 0.0088, 0.9873, 0.5644], ["O", 0.9896, 0.905, 0.7381], ["Mg", 0.2229, 0.9115, 0.6262], ["Mg", 0.5062, 0.6458, 0.8199], ["Mg", 0.9364, 0.7029, 0.788], ["O", 0.4379, 0.3563, 0.8046], ["Mg", 0.2168, 0.9818, 0.5405], ["Mg", 0.5067, 0.5384, 0.6288], ["O", 0.9791, 0.9121, 0.9715], ["O", 0.3782, 0.325, 0.8849], ["Mg", 0.6344, 0.068, 0.8309], ["O", 0.5287, 0.2656, 0.9431], ["Mg", 0.9368, 0.3691, 0.7736], ["O", 0.9963, 0.6645, 0.5928], ["Mg", 0.013, 0.2839, 0.8489], ["Mg", 0.1475, 0.6951, 0.7788], ["Mg", 0.6169, 0.9675, 0.5379], ["Mg", 0.6439, 0.758, 0.5589], ["Mg", 0.5503, 0.2593, 0.8223], ["O", 0.2796, 0.7129, 0.8142], ["Mg", 0.0498, 0.381, 0.9361], ["Mg", 0.3116, 0.5505, 0.8097], ["Mg", 0.6425, 0.1282, 0.603], ["O", 0.1284, 0.8945, 0.5744], ["O", 0.2761, 0.0405, 0.7297], ["O", 0.1801, 0.7488, 0.6239], ["O", 0.5405, 0.8646, 0.5726], ["O", 0.774, 0.864, 0.9496], ["O", 0.5853, 0.6479, 0.5924], ["Mg", 0.2263, 0.0923, 0.6816], ["O", 0.2284, 0.441, 0.8397], ["O", 0.4081, 0.4184, 0.6295], ["Mg", 0.0945, 0.9944, 0.9493], ["O", 0.3194, 0.9734, 0.5839], ["O", 0.5931, 0.5918, 0.6713], ["Mg", 0.4939, 0.1313, 0.6784], ["O", 0.6265, 0.6614, 0.5144], ["Mg", 0.4224, 0.0633, 0.8305], ["O", 0.5302, 0.4827, 0.9133], ["Mg", 0.204, 0.0804, 0.8378], ["Mg", 0.0965, 0.205, 0.554], ["Mg", 0.7321, 0.7273, 0.742], ["O", 0.6105, 0.4377, 0.5973], ["Mg", 0.432, 0.6021, 0.917], ["O", 0.7042, 0.8599, 0.5206], ["Mg", 0.2556, 0.2189, 0.959], ["O", 0.9186, 0.9061, 0.6015], ["O", 0.4761, 0.1875, 0.7375], ["O", 0.3244, 0.1503, 0.8033], ["Mg", 0.7796, 0.2738, 0.8353], ["O", 0.4615, 0.5315, 0.5303], ["O", 0.1959, 0.2992, 0.527], ["O", 0.1288, 0.6302, 0.8786], ["O", 0.9361, 0.2942, 0.9534], ["O", 0.0964, 0.4801, 0.6115], ["O", 0.3432, 0.7403, 0.9111], ["Mg", 0.3916, 0.3389, 0.6757], ["O", 0.973, 0.7686, 0.6648], ["O", 0.6036, 0.3574, 0.8579], ["O", 0.7981, 0.2503, 0.5339], ["O", 0.105, 0.4991, 0.9591], ["O", 0.9026, 0.9874, 0.523], ["O", 0.7642, 0.1948, 0.6234], ["O", 0.5291, 0.6927, 0.9514], ["O", 0.3892, 0.4057, 0.7244], ["O", 0.0212, 0.4353, 0.8131], ["O", 0.6503, 0.4126, 0.5167], ["O", 0.9198, 0.982, 0.8131], ["Mg", 0.2715, 0.6714, 0.8697], ["O", 0.7787, 0.5097, 0.8871], ["O", 0.509, 0.7961, 0.8266], ["Mg", 0.4578, 0.8183, 0.9329], ["Mg", 0.514, 0.3234, 0.6098], ["O", 0.3824, 0.6333, 0.621], ["O", 0.5296, 0.0166, 0.7918], ["O", 0.3267, 0.8706, 0.6656], ["O", 0.3784, 0.2261, 0.5799], ["O", 0.8053, 0.7867, 0.7907], ["O", 0.3893, 0.8409, 0.9842], ["O", 0.7227, 0.0235, 0.5738], ["O", 0.2271, 0.9291, 0.9526], ["Mg", 0.8383, 0.0484, 0.6213], ["O", 0.9731, 0.1574, 0.883], ["Mg", 0.0938, 0.6188, 0.6381], ["Mg", 0.0811, 0.6271, 0.9343], ["Mg", 0.4765, 0.6707, 0.5098], ["O", 0.6834, 0.1905, 0.8011], ["O", 0.5834, 0.2324, 0.5713], ["O", 0.912, 0.2425, 0.8072], ["Mg", 0.0525, 0.9127, 0.79], ["Mg", 0.4762, 0.1943, 0.5355], ["O", 0.7415, 0.9667, 0.6564], ["Mg", 0.8513, 0.6984, 0.5883], ["Mg", 0.3099, 0.5405, 0.7187], ["Mg", 0.0502, 0.7846, 0.7136], ["Mg", 0.1467, 0.4197, 0.7806], ["O", 0.8052, 0.6064, 0.6286], ["Mg", 0.0356, 0.81, 0.6145], ["O", 0.0136, 0.6606, 0.7431], ["O", 0.2043, 0.571, 0.676], ["O", 0.9545, 0.6945, 0.9202], ["O", 0.5172, 0.9987, 0.7085], ["O", 0.3317, 0.1208, 0.9273], ["Mg", 0.9683, 0.1117, 0.7917], ["O", 0.1573, 0.2247, 0.8499], ["O", 0.7422, 0.799, 0.601], ["Mg", 0.3706, 0.2789, 0.7611], ["O", 0.1034, 0.1627, 0.7101], ["O", 0.8977, 0.6374, 0.8389], ["O", 0.1275, 0.998, 0.6576], ["Mg", 0.7532, 0.6812, 0.8294], ["O", 0.4065, 0.5753, 0.8575], ["O", 0.5785, 0.883, 0.9162], ["O", 0.1729, 0.3083, 0.9257], ["Mg", 0.5304, 0.8674, 0.775], ["O", 0.7398, 0.6329, 0.9543], ["Mg", 0.2817, 0.8925, 0.721], ["O", 0.2655, 0.471, 0.5701], ["O", 0.1033, 0.0712, 0.5244]]}, "definitions": "The barrier for holes is the channel's valence edge less the insulator's, and that for electrons is the insulator's conduction edge less the channel's. By our own rule, the glass's valence edge passes over one filled level for every 20 anions, which in oxides usually puts it 0.2 to 0.7 eV under the highest, and with nitrogen can put it further. Its conduction edge passes over up to as many empty levels that are spread over fewer than ten atoms.", "notes_on_the_results": {"caveats": ["The channel has next to no gap in this calculation, and any that the real one has would lower the barrier for electrons."]}, "run_times": ["r²SCAN and HSE06 on the channel's crystal in our DFT code (8 atoms): 59 s on 16 vCPUs (AMD EPYC).", "melt, quench and vibrations of the glass with PET-MAD, 6 runs (132 atoms): 2,167 to 2,276 s each on 4 vCPUs (AMD EPYC).", "r²SCAN relaxation of the glass in our DFT code, 6 runs (132 atoms): 111 to 925 s each on 16 vCPUs (AMD EPYC, Intel Xeon).", "levels of the glass in our DFT code, once with HSE06 and twice with dielectric-dependent PBE0, 6 runs (132 atoms): 323 to 548 s each on 16 vCPUs (AMD EPYC).", "melt and quench of the insulator on the channel with PET-MAD, 10 runs (330 atoms): 804 to 3,514 s each on 16 vCPUs (AMD EPYC, Intel Xeon).", "r²SCAN relaxation of the stack in our DFT code, 10 runs (330 atoms): 360 to 1,215 s each on 16 vCPUs (AMD EPYC, Intel Xeon)."]}